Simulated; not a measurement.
{"formula": "Mg3Cu2Zn2P4", "space_group": "P-3m1", "property": "lattice thermal conductivity", "of": {"temperature_K": 600}, "method": {"name": "the phonons' Boltzmann equation with three-phonon, four-phonon and isotope scattering but none by electrons, and wave-like tunnelling between branches, on forces from r²SCAN", "program": "The DFT code, phono3py 4.13 and FourPhonon 1.3, with our own scripts for the force constants", "known_error": "In our tests near 300 K, some in PBEsol, crystals that were too anharmonic for this method or had imaginary modes came out at 0.3 to 4 times the measured value."}, "notes": ["The crystal is taken as perfectly ordered, and any mixing of its elements on one kind of site, as in a solid solution, would usually lower the conductivity, and greatly if their masses differ widely.", "In r²SCAN the crystal has no gap, or one of under 0.1 eV. Heat that electrons carry, which is most of a good metal's, is left out, and so is their scattering of phonons. In our test, InAs, InSb and black phosphorus, whose calculated gaps are under 0.1 eV, came within 13% of their measured conductivities. Cu, TiC and θ-TaN came within 15% of the lattice's part in published calculations that have that scattering, but W was 4 times as high. Al was about 2 to 3.5 times as high as published even without it. TiN, HfN, TaC and NbC, which were checked for their high values, were 4 to 9 times as high as published lattice parts.", "An element's sites are numbered in the order in which the structure lists them.", "The supercells' electrons are smeared by 0.2 eV, which weakens any anomaly that comes from the Fermi surface.", "Wavevectors q are in the reciprocal axes of the conventional cell."], "caution": "Some of these results are doubtful; see the notes after them.", "structure": {"cell": {"a": 3.911, "c": 13.509}, "sites": [["Mg", "1a", 0, 0, 0], ["Mg", "2c", 0, 0, 0.2588], ["Cu", "2d", "1/3", "2/3", 0.1335], ["Zn", "2d", "1/3", "2/3", 0.5643], ["P", "2d", "1/3", "2/3", 0.3769], ["P", "2d", "1/3", "2/3", 0.8705]], "relaxed_in": "r²SCAN", "starting_structure": "a calculated one from the Open Quantum Materials Database"}, "values": {"conductivity_W_per_m_K": null}, "ground_state": {"method": "r²SCAN", "program": "dft", "energy_above_hull_meV_per_atom": 27, "magnetic_order": "none"}, "notes_on_the_results": {"notes": ["The conductivity isn't settled, since in displacements as large as thermal motion's at 600 K the cubic forces are 33.5% of the harmonic ones, and we trust force constants of the lattice at rest only up to 30%. The fitted force constants give no imaginary phonon.", "Its phonons' widths are on average 21.7% of their frequencies, counting none as over 100%, where we trust this perturbation theory only up to 8%. The solution itself came to 0.94 W/(m K), as a mean over directions. That and the figures below may be far off, and count as no values. In our tests, crystals that were too anharmonic mostly came out at 0.4 to 0.9 times their measured conductivities, but CuI at 4 times. The force constants were fitted to the forces in 92 randomly displaced supercells, without the long-range forces of Born charges, which need a gap.", "By direction, the solution came to 1.14 W/(m K) in the plane of a and b, and 0.52 along c.", "The heat capacity is 2.49 MJ/(m³ K). In displacements as large as classical thermal motion's, the cubic forces are 33% of the harmonic ones. The strongest bonds set that figure, which says little of a loosely held atom. Over all the modes, most of which carry little heat, the phonons' widths are on average 21.7% of their frequencies. Four-phonon collisions make 21% of the scattering of those that carry the heat.", "Half of the heat is carried by phonons below 72 cm⁻¹, and nine tenths below 146, in a spectrum that reaches 388. Half is carried by free paths of over 2.1 nm, in modes that hold 1.7% of the heat capacity. Half is carried by phonons that are faster than 2.6 km/s, and half by those that live longer than 0.89 ps. These medians follow whichever modes still carry the heat, so more scattering can raise them. Those figures are of the mean over directions. In the worst one, half of the heat is carried by modes that hold 0.07% of the heat capacity, and the carriers' velocities have a median component that way of 2.1 km/s, and their lifetimes a median of 3.7 ps. In the best, those are 1.3%, 2.2 km/s and 0.68 ps.", "By frequency, in steps of 50 cm⁻¹ from zero, the shares of the heat are 41, 33, 16, 2, 2 and 3%, with 3% above 300. By branch, counted from the lowest at each wavevector, the first 6 carry 7, 14, 24, 11, 9 and 7%, and the other 27 together 28%.", "These are the 8 modes with the largest shares of the heat on this mesh of 1,125 wavevectors, each with its number of equivalent wavevectors, its frequency, speed and lifetime, and their joint share: branch 3 at q = (1/15, 0, 0), ×6, 42 cm⁻¹, 6.2 km/s, 5.9 ps, 9.6%; branch 3 at q = (1/15, 0, 1/5), ×6, 45 cm⁻¹, 5.7 km/s, 3.1 ps, 3.5%; branch 3 at q = (0, 1/15, 1/5), ×6, 44 cm⁻¹, 5.7 km/s, 3.1 ps, 3.4%; branch 2 at q = (1/15, 0, 0), ×6, 21 cm⁻¹, 3.0 km/s, 6.2 ps, 2.4%; branch 3 at q = (0, 0, 1/5), ×2, 25 cm⁻¹, 4.9 km/s, 8.0 ps, 2.1%; branch 2 at q = (1/15, 1/15, 1/5), ×12, 39 cm⁻¹, 3.1 km/s, 3.0 ps, 1.6%; branch 2 at q = (0, 1/15, 1/5), ×6, 26 cm⁻¹, 3.3 km/s, 4.1 ps, 1.5%; branch 2 at q = (1/15, 0, 1/5), ×6, 25 cm⁻¹, 3.3 km/s, 3.7 ps, 1.4%. The modes nearest Γ also stand for the longer waves that the mesh misses, so their shares, and those of the lowest frequencies, depend on the mesh. The four-phonon rates are sampled at random, so the lifetime and share of a mode that is scattered mostly that way can be far off.", "It would be 17% higher without four-phonon scattering, the same with one isotope of each element, and the same by relaxation times, which treat every collision as resisting the flow. Tunnelling between modes gives 40% of it, or 0.37 W/(m K), which is left out of the shares of the heat above. Our own correction for the longest sound waves, which phono3py's mesh samples poorly, gives 7% of the conductivity. In grains of 100 nm, whose walls scatter every phonon, it is 0.89 W/(m K), or 95% as much. That includes 0.37 W/(m K) of tunnelling, which was calculated again with the walls' scattering added to the modes' widths. Of the heat in those grains, tunnelling aside, half is carried below 80 cm⁻¹ and nine tenths below 156, and the lowest three branches carry 41%. With tunnelling, the conductivity within such a grain is 1.08 W/(m K) along a, 1.08 along b and 0.50 along c. Tunnelling isn't calculated again for the mean values without four-phonon scattering and with one isotope of each element, but is held at 0.37 W/(m K).", "By the fitted force constants, the lowest optical mode at Γ is 48 cm⁻¹, moving the atoms mostly perpendicular to c, with 46% of its kinetic energy on Cu, 26% on P (20% on P2), 17% on Mg (17% on Mg2) and 11% on Zn; and the lowest mode of the waves that double the cell, at L, is 24 cm⁻¹, moving the atoms mostly along c, with 77% of its kinetic energy on Cu and 18% on Mg. Under 40 cm⁻¹ the fit can be off by tens of cm⁻¹, and can hide a weak instability. A mode can be low because its atoms are heavy, so these shares needn't show which atom is held most loosely.", "At 600 K its phonons are strongly damped. Heat then also shifts their frequencies, which is left out, and can change the value by a third or more.", "Its harmonic spectrum, by frozen waves, leaves it unsettled whether any mode is imaginary. The lowest came out at 8i cm⁻¹ at q = (1/2, 0, 1/4).", "The remaining notes are on the crystal's structure and ground state.", "The ground state's bands, in r²SCAN, touch or overlap only slightly, and that functional can close a real gap."]}, "run_times": {"this_property": ["Drawing of randomly displaced supercells: 1 s on 4 vCPUs (AMD EPYC).", "r²SCAN single point, 96 runs: from 14 s (33 atoms, 32 k-points) to 51 s (55 atoms, 54 k-points) on 16 vCPUs, summing to 39 min.", "phono3py and FourPhonon, phonon Boltzmann transport with three-phonon scattering and randomly sampled four-phonon processes, after a fit of force constants to given forces (11 atoms, 1,125 three-phonon q-points): 6.7 min on 16 vCPUs (AMD EPYC).", "Together these used 12 vCPU-hours."]}}